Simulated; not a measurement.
{"material": "amorphous Al₇₀Hf₁₆Si₁₄ oxide", "family": "amorphous high-κ oxides", "design": {"base": "Al", "second": "Si", "second_percent": 14, "third": "Hf", "third_percent": 16, "fourth": null, "fourth_percent": 0, "nitrogen": 0}, "nominal_atomic_percent": {"Al": 26.42, "Hf": 6.04, "O": 62.26, "Si": 5.28}, "method": "One cell of this glass, which learned potentials quenched from the melt and DFT then relaxed. One cell's values scatter about the glass's. Springs kept the hot anions from pairing. So fast a quench leaves more disorder than a real glass has, and the composition may really crystallise or unmix. VASP then calculated the cells in r²SCAN+rVV10 at one k-point, without spin. A cell counts as relaxed if no force is over 0.15 eV/Å. A learned potential proposes how the ions follow a strain or a field, and directions in which it slides are pinned. That can leave one cell's modulus a fifth too high. The moduli are Voigt's averages, an upper bound. Neighbours are counted within 1.32 times the cation's usual distance to its three nearest anions, and their means are over the cations. The mean bond length averages each kind of bond's median. The formation energy is from the elements' crystals and molecules, whose runs had their own cutoff and k-meshes, with no correction. The electrons' responses are plain r²SCAN's. The spectrum is of independent electrons on a finer mesh, with the empty bands raised by HSE06's shift. Tauc's line is fitted where α is 30,000 to 200,000 per cm, and no gap is given where it ends well below the cells' lowest transitions. The index is at 633 nm, from ε∞ in a finite field, with that spectrum's dispersion.", "check_against_measurements": {"summary": "Against measurements on dense films and bulk glasses of oxides and oxynitrides, this method's mean error, and its root-mean-square error in a change, were: density 1% low and 5% (45 cases); Young's modulus 18% low and 21% (29 cases); index 1% high and 3% (34 cases); dielectric constant κ 3% low and 37% (76 cases); Tauc gap 13% low and 23% (31 cases, and 1 with no value). Over amorphous materials of all sorts, they were 1% high and 2% for 50 bond lengths, and 1% high and 13% for 53 coordination numbers. No formation energy or thermal conductivity was compared.", "properties": {"density": {"bar": "met", "least_change_taken_as_resolved": "12%"}, "Young's modulus": {"bar": "missed, with an error in a change of 21% (23% among films), against a bar of 11% and 64% for predicting no change", "least_change_taken_as_resolved": "26%"}, "refractive index": {"bar": "missed, with an error in a change of 4.1% among films, against a bar of 3.5% and 19% for predicting no change", "least_change_taken_as_resolved": "7%"}, "dielectric constant κ": {"bar": "missed, with an error in a change of 37% (45% among films), against a bar of 15% and 90% for predicting no change", "least_change_taken_as_resolved": "57%"}, "Tauc gap": {"bar": "missed, with an error in a change of 23%, against a bar of 9% and 39% for predicting no change", "least_change_taken_as_resolved": "26%"}, "mean bond length": {"bar": "missed, with an error in a change of 2.7% among films, against a bar of 2% and 22% for predicting no change", "least_change_taken_as_resolved": "4%"}, "mean coordination number": {"bar": "missed, with an error in a change of 13% (15% among films), against a bar of 10% and 69% for predicting no change", "least_change_taken_as_resolved": "17%"}}}, "atoms_in_the_cell": {"Al": 26, "Hf": 6, "O": 61, "Si": 5}, "density_g_per_cm3": 4.495, "youngs_modulus_gpa": 163.711, "mean_coordination": 4.946, "mean_bond_length_angstrom": 1.861, "formation_energy_ev_per_atom": -3.27, "static_dielectric_constant": 10.772, "refractive_index": 1.759, "tauc_gap_ev": 5.959, "bulk_modulus_gpa": 125.883, "shear_modulus_gpa": 63.787, "electronic_dielectric_constant": 3.041, "hse06_gap_between_levels_at_gamma_ev": 5.637, "failures": [], "structure_from_the_learned_potential": {"cubic_cell_side_angstrom": 10.229, "positions_angstrom": {"Al": [[0.969, 1.047, 5.544], [9.36, 7.464, 4.884], [3.807, 7.604, 2.008], [8.762, 7.102, 1.622], [4.93, 9.652, 0.746], [8.92, 5.215, 9.162], [4.46, 3.283, 3.976], [6.089, 6.425, 7.866], [3.751, 4.674, 6.805], [9.734, 1.111, 2.806], [3.446, 3.18, 9.112], [0.339, 3.29, 9.845], [2.499, 4.384, 1.821], [8.242, 0.051, 5.12], [2.511, 8.384, 9.339], [0.966, 6.246, 0.572], [4.766, 6.554, 4.913], [3.797, 1.547, 6.45], [1.497, 5.798, 7.934], [0.978, 9.414, 1.575], [7.906, 3.587, 1.383], [7.509, 2.398, 3.909], [1.678, 6.763, 3.235], [5.5, 2.261, 1.272], [5.769, 1.183, 8.634], [6.369, 5.633, 3.007]], "Hf": [[8.213, 0.222, 0.076], [8.852, 7.87, 7.731], [2.275, 8.15, 5.952], [0.966, 0.676, 8.612], [6.904, 8.822, 3.095], [2.945, 0.79, 3.18]], "O": [[9.856, 0.508, 4.49], [1.508, 4.918, 3.398], [0.837, 7.445, 4.625], [6.142, 10.073, 9.772], [6.129, 4.01, 0.921], [5.969, 2.687, 3.086], [2.537, 9.004, 2.37], [4.168, 1.651, 4.743], [1.862, 6.784, 9.4], [9.809, 1.588, 9.772], [0.433, 7.465, 1.886], [7.817, 4.065, 4.565], [8.617, 7.749, 3.366], [1.452, 9.571, 10.108], [8.794, 3.836, 10.163], [6.456, 8.163, 7.5], [3.34, 7.101, 3.927], [5.119, 8.802, 2.301], [2.268, 9.116, 7.75], [4.808, 2.15, 9.728], [9.491, 10.031, 1.593], [4.405, 2.923, 7.375], [1.896, 2.317, 9.431], [7.588, 8.449, 1.176], [7.891, 5.462, 2.075], [8.87, 2.671, 2.683], [5.146, 6.233, 1.683], [3.299, 3.022, 2.656], [7.225, 1.799, 0.913], [1.375, 2.337, 4.4], [8.915, 8.829, 5.953], [7.453, 1.518, 8.251], [6.554, 9.521, 5.239], [3.048, 4.001, 5.296], [8.431, 3.736, 7.076], [0.235, 4.649, 8.529], [0.222, 4.337, 5.567], [5.207, 5.712, 6.515], [2.763, 4.537, 8.221], [9.871, 1.373, 6.995], [4.392, 8.222, 5.914], [3.917, 8.369, 0.135], [5.083, 4.927, 4.024], [7.658, 0.482, 3.426], [6.229, 7.094, 4.031], [5.003, 0.292, 7.198], [2.652, 6.263, 6.561], [9.233, 9.461, 8.801], [2.108, 1.364, 6.937], [0.382, 7.179, 7.325], [9.452, 6.531, 0.007], [2.547, 6.281, 1.674], [5.295, 5.827, 9.256], [1.019, 4.423, 0.841], [3.69, 4.302, 0.406], [2.186, 10.003, 4.928], [4.404, 0.86, 1.659], [1.22, 0.95, 2.246], [7.777, 6.167, 8.284], [8.623, 6.189, 5.815], [7.703, 1.682, 5.652]], "Si": [[5.076, 5.172, 0.445], [8.818, 4.594, 5.696], [8.392, 2.11, 7.085], [5.61, 9.121, 6.473], [1.519, 3.914, 4.681]]}}, "structure_relaxed_by_dft": {"cubic_cell_side_angstrom": 10.219, "positions_angstrom": {"Al": [[0.966, 1.049, 5.545], [9.343, 7.464, 4.876], [3.8, 7.604, 2.003], [8.747, 7.106, 1.613], [4.923, 9.643, 0.739], [8.916, 5.202, 9.148], [4.454, 3.274, 3.971], [6.097, 6.418, 7.856], [3.764, 4.663, 6.803], [9.694, 1.1, 2.796], [3.441, 3.176, 9.117], [0.337, 3.278, 9.836], [2.492, 4.385, 1.826], [8.24, 0.052, 5.115], [2.503, 8.376, 9.327], [0.962, 6.236, 0.569], [4.754, 6.545, 4.912], [3.796, 1.535, 6.442], [1.509, 5.786, 7.917], [0.966, 9.406, 1.578], [7.899, 3.579, 1.383], [7.496, 2.394, 3.908], [1.676, 6.771, 3.227], [5.495, 2.254, 1.277], [5.759, 1.199, 8.62], [6.362, 5.63, 3.002]], "Hf": [[8.192, 0.217, 0.059], [8.857, 7.853, 7.72], [2.264, 8.13, 5.947], [0.97, 0.667, 8.604], [6.889, 8.818, 3.101], [2.926, 0.793, 3.177]], "O": [[9.847, 0.518, 4.485], [1.514, 4.92, 3.399], [0.828, 7.433, 4.615], [6.126, 10.068, 9.751], [6.123, 4.011, 0.941], [5.958, 2.671, 3.084], [2.518, 8.982, 2.375], [4.164, 1.639, 4.735], [1.86, 6.774, 9.386], [9.798, 1.585, 9.758], [0.422, 7.451, 1.882], [7.808, 4.058, 4.563], [8.604, 7.752, 3.357], [1.445, 9.555, 10.103], [8.785, 3.831, 10.154], [6.462, 8.156, 7.492], [3.336, 7.098, 3.926], [5.107, 8.806, 2.304], [2.268, 9.113, 7.744], [4.806, 2.158, 9.728], [9.473, 10.015, 1.579], [4.415, 2.908, 7.37], [1.896, 2.31, 9.432], [7.567, 8.443, 1.159], [7.887, 5.468, 2.074], [8.854, 2.672, 2.678], [5.138, 6.24, 1.685], [3.287, 3.019, 2.653], [7.217, 1.798, 0.907], [1.385, 2.333, 4.4], [8.912, 8.828, 5.95], [7.45, 1.506, 8.245], [6.551, 9.514, 5.229], [3.054, 3.988, 5.299], [8.421, 3.738, 7.078], [0.245, 4.643, 8.521], [0.222, 4.34, 5.565], [5.214, 5.706, 6.509], [2.772, 4.528, 8.217], [9.862, 1.37, 6.984], [4.383, 8.213, 5.916], [3.907, 8.358, 0.138], [5.075, 4.92, 4.014], [7.665, 0.489, 3.418], [6.216, 7.091, 4.03], [5.003, 0.29, 7.191], [2.666, 6.243, 6.545], [9.233, 9.453, 8.78], [2.111, 1.363, 6.935], [0.406, 7.178, 7.296], [9.442, 6.53, 10.215], [2.542, 6.28, 1.67], [5.302, 5.815, 9.243], [1.014, 4.418, 0.844], [3.683, 4.303, 0.415], [2.173, 9.984, 4.931], [4.391, 0.86, 1.656], [1.201, 0.947, 2.249], [7.78, 6.155, 8.27], [8.61, 6.191, 5.813], [7.692, 1.682, 5.649]], "Si": [[5.072, 5.172, 0.449], [8.808, 4.593, 5.693], [8.386, 2.11, 7.081], [5.605, 9.11, 6.468], [1.524, 3.913, 4.682]]}}, "run_times": ["melt and quench on the learned potential PET-MAD-S 1.6 (with VASP's single points, to correct its pressure), 6 runs (98 to 101 atoms): 5,520 to 10,373 s each on 4 vCPUs (AMD EPYC).", "r²SCAN+rVV10 relaxation in VASP, 6 runs (98 to 101 atoms): 230 to 352 s each on 16 vCPUs (AMD EPYC, Intel Xeon).", "r²SCAN response to a field in VASP, 4 runs (98 to 101 atoms): 689 to 1,121 s each on 16 vCPUs (AMD EPYC, Intel Xeon).", "r²SCAN+rVV10 force constants in VASP, 4 runs (98 to 101 atoms): 440 to 737 s each on 16 vCPUs (AMD EPYC, Intel Xeon).", "r²SCAN+rVV10 elastic constants in VASP, 6 runs (98 to 101 atoms): 675 to 947 s each on 16 vCPUs (AMD EPYC, Intel Xeon).", "HSE06 levels in VASP, 4 runs (98 to 101 atoms): 120 to 183 s each on 16 vCPUs (AMD EPYC, Intel Xeon).", "r²SCAN optical spectrum in VASP, 4 runs (98 to 101 atoms): 314 to 621 s each on 16 vCPUs (AMD EPYC, Intel Xeon)."]}